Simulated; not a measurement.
{"formula": "K3Ho3PaS8", "space_group": "R-3m", "property": "band gap", "method": {"name": "HSE06, without phonons or spin–orbit coupling", "program": "our DFT code", "known_error": "We have no test on such magnets, and in our tests on four magnetic dioxides of actinides HSE06 missed the measured gap by 0.3 eV on average."}, "notes": ["Whether the gap is direct is judged in the zone of the magnetic cell, which is twice as large as the crystal's primitive cell and folds its bands.", "Real 4f levels can lie within the gap, and absorb light below it.", "Spin–orbit coupling, which is left out, splits a partly filled f shell, and may change this gap markedly.", "The remaining notes are on the crystal's structure and ground state.", "Few compounds of Pa have been made, so a missing competing phase is likelier than usual.", "Ho is calculated as trivalent, with its 4f electrons held in the core, so their moment and levels are left out. Its PAW file is pslibrary's, regenerated with an added f projector that was set by agreement with VASP.", "A partly filled 5f shell has several states in r²SCAN, and a calculation can end in one that is up to 0.1 eV per atom above the lowest, with another gap and another ranking of the magnetic orders.", "r²SCAN puts the filled 5f levels of protactinium too high and the empty ones too low, so the real gap may be much wider than r²SCAN's.", "The ground state's values with spin–orbit coupling are our DFT code's without it, plus the changes that VASP finds in r²SCAN, since our DFT code can't add it with our PAW files that hold 4f electrons in the core.", "r²SCAN+rVV10 can choose the wrong magnetic order, or give one to a crystal that really has none."], "caution": "The crystal's structure or ground state is in some doubt; see the notes after the results.", "structure": {"cell": {"a": 7.993, "c": 22.027}, "sites": [["K", "9d", 0.5, 0, 0.5], ["Ho", "9e", 0.5, 0, 0], ["Pa", "3a", 0, 0, 0], ["S", "6c", 0, 0, 0.2663], ["S", "18h", 0.1669, 0.8331, 0.0667]], "relaxed_in": "r²SCAN+rVV10", "starting_structure": "a calculated one from the Alexandria database"}, "values": {"band_gap_eV": 1.85, "gap_type": "direct", "least_direct_gap_eV": 1.85, "band_gap_with_spin_orbit_eV": null}, "ground_state": {"method": "r²SCAN+rVV10", "program": "our DFT code", "energy_above_hull_meV_per_atom": 21, "band_gap_eV": 0.57, "band_gap_with_spin_orbit_eV": 0.49, "magnetic_order_without_4f_moments": "antiferromagnetic", "kind_of_order_is_decided_in_this_method": false}, "notes_on_the_results": {"notes": ["HSE06 with spin–orbit coupling isn't set up here for magnets. The change that the coupling makes in VASP's r²SCAN would leave a gap of 1.77 eV, but what it does to this partly filled shell there needn't hold in HSE06.", "The remaining notes are on the crystal's structure and ground state.", "The ground state's moments on protactinium are the spins alone, without the orbital moments that spin–orbit coupling brings. The real moments on protactinium, and their order, may be quite different, or they may vanish.", "The magnetic order is undecided, since the lowest states are too close to rank with confidence. The spins lie 8.0 Å or more apart and hardly couple, so they would be paramagnetic at all but the lowest temperatures.", "The gap depends on the order: in r²SCAN+rVV10 and on the same k-points, another state, with a net moment of 1.0 μB per formula unit, has a gap that is 0.06 eV narrower.", "The ground state's band edges weren't searched for again with spin–orbit coupling, so its gap with that may be too wide."]}, "run_times": {"this_property": ["Our DFT code, HSE06 single point with band energies, 2 runs (30 atoms, 15 k-points, bands at 7 k-points, spin-polarised): 17 to 23 min each on 32 vCPUs (Intel Xeon).", "Our DFT code, PBEsol+U single point, 2 runs (30 atoms, 4 k-points, spin-polarised): 41 s to 4.5 min each on 4 vCPUs (Intel Xeon).", "Our DFT code, PBEsol+U search for the lowest filling of the orbitals (30 atoms, 4 k-points, spin-polarised, light settings): 27 s on 4 vCPUs (Intel Xeon).", "Together these used 22 vCPU-hours."]}}